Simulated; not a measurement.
{"formula": "CuCoF4", "space_group": "Cmmm", "property": "surface energy and band edges", "of": {"face": "(1 1 1)", "termination": "2 F, with CuCo at 0.79 Å beneath it as cut"}, "method": {"name": "r²SCAN+U (U = 2.3 eV on Co) on a slab, with HSE06 for the band edges that are marked so", "program": "dft", "known_error": "Magnets with a gap are untested, and on ten faces of other crystals ionisation energies were on average 0.8 eV too low in r²SCAN and 0.4 eV off in HSE06, and up to 1.7 and 1.1 too low. No slab in those tests had a U."}, "notes": ["The slab was started in the crystal's magnetic order, and no other was tried at the face.", "The moments are sizes, for each element's outermost atoms, however deep those lie. Each is within a sphere whose radius is about 0.4 of its atom's shortest bond, so a change in that bond at the face changes the value by that alone.", "The cut breaks 7.8 Co–F (2.08 Å) and 7.8 Cu–F (2.09 Å) bonds per nm², for the two new faces together.", "In the slab's middle, the orbitals that have a U started from the crystal's own filling. Near its faces they went on from a thinner slab's, which had started from that too. The free atoms were slightly shaken. The outer ions' other fillings weren't searched, and one may lie lower.", "The slab is bare and stoichiometric. A learned potential (PET-OMat) chose its cut and starting positions, from which r²SCAN+U relaxed it, with its middle held. A reconstruction may have been missed.", "The remaining notes are on the crystal's structure and ground state.", "r²SCAN+U can choose the wrong magnetic order, or give one to a crystal that really has none."], "caution": "Some of these results are doubtful; see the notes after them.", "values": {"surface_energy_J_per_m2": 0.46, "ionisation_energy_eV": 6.68, "electron_affinity_eV": 6.17, "ionisation_energy_hse06_eV": 7.87, "electron_affinity_hse06_eV": 4.84, "gap_at_face_eV": 0.5, "tensile_surface_stress_averaged_over_directions_N_per_m": 2.3, "outer_atoms_move_out_from_slab_middle_A": {"F": {"least": -0.05, "greatest": 0.1}}, "moment_within_spheres_of_topmost_atoms_μB": {"Co": 2.56, "Cu": 0.75}, "their_moment_within_spheres_in_the_crystal_μB": {"Co": 2.6, "Cu": 0.77}}, "structure": {"cell": {"a": 6.597, "b": 6.375, "c": 3.243}, "sites": [["Cu", "2a", 0, 0, 0], ["Co", "2c", 0.5, 0, 0.5], ["F", "4h", 0.2002, 0, 0.5], ["F", "4i", 0, 0.2969, 0]], "relaxed_in": "r²SCAN+U (U = 2.3 eV on Co)", "starting_structure": "a calculated one from the Open Quantum Materials Database", "slab": {"atoms": 36, "thickness_A": 15.9, "surface_cell": {"a": 4.59, "b": 5.62, "gamma": 91.6}}}, "ground_state": {"method": "r²SCAN+U", "program": "dft", "energy_above_hull_meV_per_atom": 19, "magnetic_order": "ferrimagnetic"}, "notes_on_the_results": {"notes": ["The surface energy isn't converged with thickness, or else the two slabs' spins or orbitals are in different states: a thinner slab gives 0.52 J/m².", "Shaken and relaxed in DFT, the crystal itself gains a little by distorting, which may have lowered this surface energy by up to 0.04 J/m².", "In HSE06 the crystal and the slab may have their open shells in different states, so its band edges are less sure.", "The remaining notes are on the crystal's structure and ground state.", "The crystal has moments on Cu, which has no U, and in our tests on such compounds the gap in r²SCAN+U was typically a third of HSE06's."]}, "run_times": {"this_property": ["The learned potential PET-OMat, first guess at the structure, which DFT may not use (6 atoms): 6 s on 4 vCPUs (AMD EPYC).", "The learned potential PET-OMat, screening and relaxations of candidate slabs, 3 runs (at most 96 atoms): from 25 s (1 face) to 4.1 min (13 faces) on 16 vCPUs, summing to 5.2 min.", "r²SCAN+U relaxation in a fixed cell, 12 runs (spin-polarised): from 15 s (6 atoms, 504 k-points, 6 steps) to 3.7 min (30 atoms, 35 k-points, cell with vacuum, 7 steps) on 16 vCPUs, summing to 19 min.", "r²SCAN+U single point, 3 runs (6 atoms, spin-polarised): from 26 s (495 k-points) to 39 s (455 k-points) on 4 vCPUs (Intel Xeon), summing to 92 s.", "r²SCAN+U single point, 13 runs (spin-polarised): from 7 s (24 atoms, 12 k-points, cell with vacuum) to 4.5 min (30 atoms, 63 k-points, cell with vacuum) on 16 vCPUs, summing to 19 min.", "r²SCAN+U single point with band energies, 3 runs (spin-polarised, cell with vacuum): from 56 s (30 atoms, 63 k-points, bands at 53 k-points) to 6.3 min (60 atoms, 25 k-points, bands at 38 k-points) on 16 vCPUs, summing to 12 min.", "r²SCAN+U single point with band energies, 2 runs (6 atoms, bands at 1 k-point, spin-polarised): 11 s (128 k-points) and 14 s (250 k-points) on 4 vCPUs (Intel Xeon).", "HSE06 single point (6 atoms, 128 k-points, spin-polarised): 13 s on 16 vCPUs (AMD EPYC).", "HSE06 single point, 3 runs (spin-polarised, cell with vacuum): from 17 min (18 atoms, 20 k-points) to 48 min (36 atoms, 9 k-points) on 16 vCPUs (Intel Xeon), summing to 89 min.", "HSE06 single point, with its SCF unconverged (36 atoms, 9 k-points, spin-polarised, cell with vacuum): 10 min on 16 vCPUs (Intel Xeon).", "Together these used 41 vCPU-hours.", "These runs were for 4 cuts of its faces together."]}}